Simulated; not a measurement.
{"formula": "CaAuIn2", "space_group": "Cmcm", "property": "phonon-limited electrical resistivity", "method": {"name": "Harmonic phonons and their coupling to the electrons by linear response in PBEsol, with spin–orbit coupling, and then the Boltzmann equation, whose result our own script scales to the converged plasma energy", "program": "dft", "known_error": "In our tests on 16 heavy metals it gave 0.6 to 1.3 times the measured resistivities, and typically 0.85 times."}, "notes": ["The mesh of phonons stands for a supercell 13 Å wide. The electrons' smearing of 0.4 eV, with which the phonons were calculated, can hide a weak charge-density wave. For the sums over the Fermi surface, the phonons and their coupling were interpolated onto a much denser mesh.", "The resistivity that is given without an axis is the inverse of the conductivity's mean over directions, the mean free path is a mean too, and the plasma energy a root mean square.", "In our tests on 19 superconductors, which were without spin–orbit coupling, λ in PBEsol missed the value inferred from experiment by a factor of 1.4 on average.", "It's in PBEsol since we don't run r²SCAN's linear response with spin–orbit coupling."], "caution": "Some of these results are doubtful; see the notes after them.", "structure": {"cell": {"a": 4.581, "b": 10.864, "c": 7.6}, "sites": [["Ca", "4c", 0, 0.0749, 0.25], ["Au", "4c", 0, 0.7888, 0.25], ["In", "8f", 0, 0.3645, 0.0509]], "relaxed_in": "r²SCAN", "starting_structure": "a measured one from the Crystallography Open Database"}, "values": {"resistivity_300K_microohm_cm": 17, "resistivity_by_axis_300K_microohm_cm": {"a": 14, "b": 20, "c": 17}, "resistivity_rise_300K_percent_per_K": 0.35, "resistivity_77K_microohm_cm": 3.3, "resistivity_of_8nm_wire_along_best_of_three_axes_300K_microohm_cm": 34, "current_weighted_mean_free_path_300K_nm": 13, "drude_lifetime_300K_fs": 16, "electronic_thermal_conductivity_by_wiedemann_franz_300K_W_per_m_K": 44, "plasma_energy_eV": 4.3, "plasma_energy_by_axis_eV": {"a": 4.8, "b": 3.9, "c": 4.2}, "root_mean_square_fermi_speed_1e6_m_per_s": 0.73, "states_of_both_spins_at_fermi_level_per_eV_per_atom": 0.31, "electron_phonon_coupling_lambda": 0.26, "transport_electron_phonon_coupling": 0.26, "phonon_energy_below_which_half_of_the_transport_coupling_lies_meV": 10, "phonon_energy_below_which_half_of_the_resistivity_at_77K_lies_meV": 8.7}, "measured": ["Measured: resistivity 25 μΩ cm (295 K)."], "ground_state": {"method": "r²SCAN", "program": "dft", "energy_above_hull_meV_per_atom": 0, "magnetic_order": "none"}, "notes_on_the_results": {"notes": ["The values aren't for the structure given, but for the one to which it relaxes again in PBEsol without spin–orbit coupling, where its volume is 2.4% smaller.", "In μΩ cm, the resistivity is 1207 times the transport coupling, λ_tr, over the square of the plasma energy in eV, times 0.98 for how fully 300 K excites the phonons, and times 0.99 for the rest: the current favours the states that scatter least, and the bands change within kT of the Fermi level. The rise with temperature and the value at 77 K are by Ziman's formula, which at 77 K lay 10 to 80% above the full Boltzmann equation in our tests.", "The wire is a square one along a, the best of three directions at right angles, whose walls scatter every electron diffusely. Wires in other directions may differ: in our two tests on cubic metals, they gave up to 7% more in NiAl, and about twice as much in ReO₃.", "The mean free path isn't scaled to the converged plasma energy, and its convergence with the mesh for the Fermi surface wasn't checked. With an eighth of the points on the mesh for the Fermi surface, the resistivity comes out within 1%, and the wire's differs by under 1%. The full mesh's density of states is within 3% of the converged one. The phonons' own mesh wasn't refined. At q = (0, 0, 0.5), q = (0, 1, 0.5) and q = (0.5, 0.5, 0) in the reciprocal axes of the cell that is given, where a distortion would double the primitive cell, the phonons are merely interpolated, so an instability there could be missed."]}, "run_times": {"this_property": ["PBEsol single point, 2 runs (8 atoms): 10 s (75 k-points) and 20 s (540 k-points) on 4 vCPUs (Intel Xeon).", "PBEsol relaxation (8 atoms, 240 k-points, 5 steps): 22 s on 4 vCPUs (Intel Xeon 6975P-C).", "PBEsol+SOC DFPT electron–phonon coupling with its ground state, Boltzmann resistivity and Eliashberg equations (8 atoms, 324 k-points, 12-point q-mesh, 6,144-point fine k- and q-mesh): 6.4 h on 60 vCPUs (Intel Xeon).", "Together these used 382 vCPU-hours."]}}